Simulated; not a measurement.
{"formula": "MgMnSe2", "space_group": "P-4m2", "property": "electronic permittivity and Born charges", "method": {"name": "HSE06 perturbation theory, with the ions held, on the structure from r²SCAN+rVV10, in its magnetic order", "program": "dft", "known_error": "In our tests of HSE06 on 15 magnetic insulators, beside four in which it gave no value or didn't finish, the electronic permittivity was typically 6% from the measured one, and no crystal's mean error was much over 10%, except in two compounds of Eu, whose values were 20 and 51% too high."}, "notes": ["The indices and the reflectance, at normal incidence, hold well below the gap and above the vibrations, and the polarisability is by Clausius and Mossotti's relation. A single permittivity is a mean over directions, and the single index and the reflectance follow from the mean electronic permittivity. The principal indices are listed lowest first, and the birefringence is their spread.", "Tensors have x along a and y in the plane of a and b, and a Born tensor is that of the atom at its site's listed position, with a row for each direction of the field.", "The structure's stability wasn't tested in HSE06.", "The remaining notes are on the crystal's structure and ground state.", "Without a U, the gap in r²SCAN+rVV10 of a compound with moments on an open d shell can be several times too narrow.", "r²SCAN+rVV10 can choose the wrong magnetic order, or give one to a crystal that really has none."], "values": {"electronic_permittivity": 4.79, "refractive_index": 2.19, "principal_refractive_indices": [2.173, 2.195, 2.195], "birefringence": 0.023, "reflectance_below_the_gap": 0.139, "electronic_polarisability_Å3_per_formula_unit": 13.5, "electronic_permittivity_tensor": [[4.82, 0, 0], [0, 4.82, 0], [0, 0, 4.72]], "born_charges_e": [{"site": "Mg", "mean": 1.95, "tensor": [[1.86, 0, 0], [0, 1.86, 0], [0, 0, 2.13]]}, {"site": "Mn", "mean": 1.83, "tensor": [[1.92, 0, 0], [0, 1.92, 0], [0, 0, 1.64]]}, {"site": "Se", "mean": -1.89, "tensor": [[-2.06, 0, 0], [0, -1.72, 0], [0, 0, -1.89]]}]}, "structure": {"cell": {"a": 4.152, "c": 5.878}, "sites": [["Mg", "1a", 0, 0, 0], ["Mn", "1c", 0.5, 0.5, 0.5], ["Se", "2g", 0, 0.5, 0.255]], "relaxed_in": "r²SCAN+rVV10", "starting_structure": "a calculated one, made by putting other elements into a structure from the Materials Project or the Crystallography Open Database and relaxing it with the learned potential PET-OMat"}, "ground_state": {"method": "r²SCAN+rVV10", "program": "dft", "energy_above_hull_meV_per_atom": 29, "magnetic_order": "antiferromagnetic"}, "run_times": {"this_property": ["HSE06 single point (8 atoms, 3×3×3 k-mesh, spin-polarised): 18 s on 16 vCPUs (AMD EPYC).", "HSE06 DFPT permittivity and Born charges with their ground state (8 atoms, 3×3×3 k-mesh, further k-points of its own for the field's response, spin-polarised): 98 s on 32 vCPUs (AMD EPYC).", "Together these used 57 vCPU-minutes."]}}